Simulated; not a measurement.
{"formula": "Cu2ZnSnSe2S2", "space_group": "Fmm2", "property": "electronic permittivity and Born charges", "method": {"name": "HSE06 perturbation theory, with the ions held, on the structure from r²SCAN", "program": "dft", "known_error": "In our tests of HSE06 on 19 crystals without moments, the electronic permittivity was typically 2% from the measured one, and at worst 35% too low."}, "notes": ["The structure's stability wasn't tested in HSE06.", "The remaining notes are on the crystal's structure and ground state.", "The ground state's two gaps alone don't show whether spin–orbit coupling has inverted the bands.", "r²SCAN puts Cu's and Ag's filled d levels too high, so such a compound's gap is typically 0.6 to 1.1 eV too narrow, and can close."], "caution": "Some of these results are doubtful; see the notes after them.", "structure": {"cell": {"a": 7.794, "b": 7.877, "c": 11.151}, "sites": [["Cu", "8b", 0.25, 0.25, 0], ["Zn", "4a", 0, 0, 0.2283], ["Sn", "4a", 0, 0, 0.7349], ["Se", "8c", 0, 0.2388, 0.3705], ["S", "8d", 0.2447, 0, 0.1036]], "relaxed_in": "r²SCAN", "starting_structure": "a calculated one from the Materials Project"}, "values": {"electronic_permittivity": null, "refractive_index": null, "principal_refractive_indices": null, "birefringence": null, "reflectance_below_the_gap": null, "electronic_polarisability_Å3_per_formula_unit": null, "electronic_permittivity_tensor": null, "born_charges_e": null}, "ground_state": {"method": "r²SCAN", "program": "dft", "energy_above_hull_meV_per_atom": 21, "magnetic_order": "none"}, "notes_on_the_results": {"notes": ["The numbers that follow are only as calculated, and are too unsure to count as results. The response to a field didn't converge with the k-points of our usual mesh, and no finer one was run.", "Electronic permittivity ε∞, with the ions held: 7.05 along a, 7.56 along b and 7.80 along c, with a mean of 7.47. Well below the gap and above the vibrations, the mean gives a refractive index of 2.733, and the birefringence is 0.139.", "Born charges in e, as means over directions: Cu +0.88, Zn +2.15 (principal values +1.78, +2.32 and +2.36), Sn +3.06, Se −1.59 (principal values −2.18, −1.52 and −1.07), S −1.90 (principal values −2.62, −1.75 and −1.31).", "Where the gap without exact exchange is narrow or closed, as it is here, HSE06's electronic permittivity can be far off.", "Spin–orbit coupling may invert the bands, and these values, which leave it out, could then be far off."]}, "run_times": {"this_property": ["HSE06 single point (8 atoms, 4×4×4 k-mesh): 29 s on 16 vCPUs (AMD EPYC).", "HSE06 DFPT permittivity and Born charges with their ground state (8 atoms, 4×4×4 k-mesh): 17 min on 16 vCPUs (AMD EPYC).", "Together these used 4.6 vCPU-hours."]}}